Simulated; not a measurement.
{"molecule": "HfCl2(NH2)2", "what": "The cross section and rate for the ionisation of diamidodichlorohafnium by electrons, with its polarisability, in the gas", "formula": "H4Cl2HfN2", "ligands": {"NH2": "amido"}, "about": "Each species is calculated as one molecule in vacuum, in its lowest form found. Molecules are chosen to fill series, and some have never been made.", "series": ["The ions of MCl2(NH2)2, in the gas", "The ions of Hf(NH2)2X2, in the gas", "The ions of HfCl2X2, in the gas", "The ions of HfClₙ(NH2)2, in the gas", "The ions of HfCl₄₋ₙ(NH2)ₙ, in the gas", "The ions of HfCl2(NH2)ₙ, in the gas"], "method": {"structure": "The lowest form found of the neutral, a singlet, from starts that the learned potential OrbMol-v2 proposed. It was relaxed in ωB97X-D3(BJ), in PySCF.", "cross_section": "The binary-encounter-Bethe (BEB) model of Kim and Rudd (Phys. Rev. A 50, 3954), a formula with no fitted constant, on the binding and kinetic energies of Hartree–Fock orbitals from PySCF 2.15.1. Those are in def2-TZVP. The level with the largest share (98%) of the orbital that ωB97X-D3(BJ)'s ion lacks is moved to ωB97M-V's vertical ionisation energy, as is any that lies above that, and the others keep Hartree–Fock's energies, which are often too deep. The rates depend strongly on those levels, so they're rougher than the peak. It's the total over all the ions that a collision gives, but leaves out excitation followed by autoionisation. Orbitals of like energies are listed together. Atoms beyond Ne have that basis uncontracted, and SBKJC core potentials, after Huo and Kim (Chem. Phys. Lett. 319, 576). Ionisation from those cores is left out.", "on_G₀W₀'s_levels": "The same sum, on ωB97X-D3(BJ)'s orbitals in that basis, with their binding energies from PySCF's G₀W₀ (density-fitted, by analytic continuation), and with no level moved. Each estimates a band of the photoelectron spectrum, without spin–orbit coupling, though beyond about 20 eV a real band often breaks up into satellites. Levels that DFT puts deeper than 40 eV only keep DFT's energies, and are marked so. A level's make-up is Löwdin's, in the free atoms' orbitals.", "dipole_and_polarisability": "ωB97M-V without its VV10 term, in PySCF, with all electrons in x2c-TZVPPall and diffuse functions. The polarisability is the electronic part alone, from the dipole in small static fields."}, "checks_against_measurements": ["On 1 measured peak cross section of a transition metal's compound, BEB on Hartree–Fock's levels is off by 0.30 Å² (2.0%), but that is too few to judge. BEB on G₀W₀'s levels is off by 9.7%.", "The rates, and the cross sections away from the peak, aren't checked.", "On 23 measured first photoelectron bands of transition metals' compounds (mostly closed shells), G₀W₀ is off by a mean of 0.25 eV (2.6%) and at most 0.7 eV, which passes the limit of 5% that was set beforehand. Their deeper levels aren't checked.", "On 16 measured polarisabilities (of hydrides, halides, three metallocenes and OsO4), ωB97M-V is off by a mean of 0.31 Å³ (3.6%), which passes the limit of 6% that was set beforehand, as do its trends. It had no case like this one, so this counts as unchecked."], "vertical_ionisation_energy_eV": {"ωB97M-V": 9.94, "PBE0-D3(BJ)": 9.68, "r²SCAN-D4": 9.43, "B2GP-PLYP-D3(BJ)": 9.88, "CCSD(T)": 9.97}, "Hartree–Fock_orbitals_[binding_eV,kinetic_eV,electrons]": [[11.1, 36.8, 2, "moved to the ionisation energy"], [11.4, 37.6, 2], [12.4, 23.1, 2], [12.7, 23.0, 4], [12.9, 22.1, 2], [13.6, 25.9, 2], [13.9, 26.5, 2], [15.1, 43.0, 2], [15.5, 39.1, 2], [17.8, 34.8, 4], [28.8, 16.0, 4], [30.3, 50.0, 4], [45.9, 43.0, 6], [82.5, 33.1, 2], [423.0, 601.9, 4]], "BEB_cross_section_Å²": {"10 eV": 0.00719, "12 eV": 0.306, "15 eV": 1.92, "20 eV": 5.49, "30 eV": 10.2, "50 eV": 14.0, "70 eV": 14.9, "100 eV": 14.5, "200 eV": 11.5, "500 eV": 6.75, "1000 eV": 4.09}, "its_peak": {"eV": 74, "Å²": 14.9}, "BEB_rate_coefficient_for_Maxwellian_electrons_m³_per_s": {"kT = 2 eV": {"value": 2.8e-16, "with_the_methods'_highest_and_lowest_ionisation_energies": [2.8e-16, 3.2e-16]}, "kT = 3 eV": {"value": 2.6e-15, "with_the_methods'_highest_and_lowest_ionisation_energies": [2.6e-15, 2.8e-15]}, "kT = 5 eV": {"value": 1.9e-14, "with_the_methods'_highest_and_lowest_ionisation_energies": [1.9e-14, 2e-14]}, "kT = 10 eV": {"value": 1e-13, "with_the_methods'_highest_and_lowest_ionisation_energies": [1e-13, 1e-13]}}, "on_G₀W₀'s_levels": {"G₀W₀_levels_[binding_eV,kinetic_eV,electrons,make-up]": [[10.1, 37.7, 2, "76% N 2p"], [10.5, 38.6, 2, "83% N 2p"], [11.6, 23.4, 2, "95% Cl 3p"], [11.9, 23.4, 4, "84% Cl 3p"], [12.1, 22.6, 2, "85% Cl 3p"], [12.6, 26.2, 2, "84% Cl 3p"], [12.9, 27.8, 2, "74% Cl 3p"], [13.6, 43.8, 2, "66% N 2p"], [14.1, 38.7, 2, "64% N 2p"], [16.7, 35.6, 4, "64% N 2p, 31% H 1s"], [24.2, 16.2, 4, "89% Cl 3s"], [26.3, 50.5, 4, "60% N 2s, 29% H 1s"], [41.7, 42.9, 6, "97% Hf 5p", "DFT's"], [73.9, 33.6, 2, "97% Hf 5s", "DFT's"], [391.8, 601.4, 4, "100% N 1s", "DFT's"]], "BEB_cross_section_Å²": {"12 eV": 0.447, "15 eV": 2.82, "20 eV": 6.86, "30 eV": 12.1, "50 eV": 16.1, "70 eV": 16.9, "100 eV": 16.3, "200 eV": 12.8, "500 eV": 7.44, "1000 eV": 4.49}, "its_peak": {"eV": 71, "Å²": 16.9}, "BEB_rate_coefficient_for_Maxwellian_electrons_m³_per_s": {"kT = 2 eV": 3.9e-16, "kT = 3 eV": 3.5e-15, "kT = 5 eV": 2.4e-14, "kT = 10 eV": 1.2e-13}, "agreement": "Its first level, at 10.12 eV, is 2% above ωB97M-V's vertical ionisation energy. Its peak is 13% above that on Hartree–Fock's levels, and its rate at kT = 3 eV is 34% above theirs."}, "in_ωB97M-V": {"dipole_moment_D": 3.08, "mean_polarisability_Å³": 12.8}, "atoms_in_ωB97X-D3(BJ)_Å": "Hf 0.000 0.000 0.000; Cl -1.555 1.630 -0.700; Cl -0.021 -0.330 2.335; N -0.402 -1.746 -0.924; H 0.218 -2.237 -1.552; H -1.262 -2.271 -0.829; N 1.850 0.515 -0.598; H 2.067 1.111 -1.386; H 2.706 0.290 -0.108", "run_times": ["ωB97X-D3(BJ) relaxations of a neutral species, with its vibrations, and its single points in four functionals and with spin–orbit coupling, and its ions at that structure, its Hartree–Fock orbitals and its dipole in small fields, in PySCF (9 atoms): 716 s on 8 vCPUs (AMD EPYC).", "ωB97X-D3(BJ) single points of a neutral and its cation, with the neutral's Hartree–Fock orbitals and G0W0 levels, in PySCF (9 atoms): 45 s on 4 vCPUs (AMD EPYC)."]}